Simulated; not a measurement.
{"title": "Diffusion of Hf through Ta₂N, by Ta vacancies", "series": ["Guests in Ta₂N, on the Ta site", "Hf in conducting nitrides, on a metal's site"], "method": "Plane-wave PAW DFT in our DFT code, in a neutral periodic cell of the ideal crystal, of fixed size, at 0 K, with no zero-point energy or spin–orbit coupling. The learned potential PET-OMat-S 1.0 proposed starting structures, and gives none of the values. r²SCAN relaxed them with quicker settings: a 2×2×2 k-mesh, a smearing of 0.2 eV, coarser grids, larger cores for a host's late metals, and plane waves that fade out around 390 eV. r²SCAN's energies are single points at those structures, on a 6×6×6 mesh (interpolated from a coarser one) with that cutoff at 510 eV and a search for lower electronic and magnetic states, and are extrapolated from a smearing of 0.1 eV to none. PBEsol, RPBE and optB86b-vdW gave single points on the coarse mesh, with spin only where r²SCAN has moments and with those structures stretched to each one's own lattice, and take r²SCAN's correction for the mesh. Tantalum has 13 valence electrons.", "search": "The potential found 31 forms and tried 115 paths between them. r²SCAN then made 20 relaxations, screened the saddles that could matter by single points, and made 20 climbing-image elastic bands, from bent starts. No saddle's vibrations were calculated. The search allows one vacancy, within 5.5 Å of the guest, and at most one host atom on a wrong site, so it leaves out clusters of vacancies. This is diffusion through the perfect lattice, while in a real film grain boundaries are often much faster.", "definitions": "The migration barrier is the highest saddle of the lowest path found on which the guest can travel without end, over the defect's lowest form. The pair has to travel as a whole, so the vacancy must also get round the guest, or leave it and come back. A binding energy is positive where the two attract. The activation energies are the highest saddle over the lone guest on its site, with and without the cost of making the vacancy, and hold at low temperature while few guests are paired. But where a vacancy costs less than the binding energy, most guests on these sites are paired in equilibrium, so the one with equilibrium vacancies counts from the pair, and equals the migration barrier. Clusters aren't allowed for. A guest that prefers another sort of site has to pay that difference too. A removed host atom goes to a reservoir at either of two limits. Each is where the host meets that pure element (body-centred cubic Ta; N₂ gas) or, if that comes first, where the other element's vacancies cost nothing. Each method has its own limits, which are named as in r²SCAN. These are outer bounds, which ignore antisites, the host's other compounds and any that the guest would form. A relaxation volume is by how much the defect would swell the crystal at a fixed shape (which the bulk modulus also assumes), and directions are on the conventional cell's three axes.", "known_errors": "Against measurements, the main method's activation energies with equilibrium vacancies, taken at a pure element's chemical potential or midway between the two and not at these records' narrower limits, were 51% off on average (2.25 eV, and at worst 101% too high, for Mo in MoSi₂) for 10 cases in TiC, ZrC, NbC, NiAl, MoSi₂, TiSi₂, CoSi₂ and TiN, and 9 were too high. That misses our mark for the values. The other functionals erred alike. The cell's size and the search's limits explain a part. The rest, which wasn't tested, is probably that real samples are off stoichiometry, and diffuse by clusters of defects or along boundaries. So diffusion in a real film may be many decades faster. The barrier wasn't checked apart from the other terms. In tests, a final mesh 1.6 times as dense moved 9 barriers by 0.01 eV on average (0.4% of their size, and 0.03 eV at most), and 21 vacancies' formation energies by 0.03 eV on average (1.4% of their size, and 0.13 eV at most). Cells of twice the size moved 14 barriers by 0.09 eV on average (3.0% of their size, and 0.39 eV at most), and 12 vacancies' formation energies by 0.07 eV on average (2.3% of their size, and 0.29 eV at most). VASP in our DFT code's place moved 7 barriers by 0.01 eV on average (0.3% of their size, and 0.02 eV at most), and 4 vacancies' formation energies by 0.01 eV on average (0.3% of their size, and 0.02 eV at most). The search can miss a lower path or form. Of 53 routes that a test searched again, twice as hard and with other potentials, 4 ended with a saddle or a resting form over 0.1 eV lower, and 2 with one that much higher, by up to 23% of the barrier. Binding energies are less sure in proportion. The denser mesh moved 7 of them by 0.03 eV on average (9% of their size, and 0.06 eV at most), and the larger cells moved 10 by 0.04 eV (10%, and 0.14 eV at most).", "host": {"name": "Ta₂N", "structure": "ε-Fe₂N type, a hexagonal metal with half its octahedral holes filled", "space_group": "P-31m (162)", "r²SCAN lattice constants, Å": [5.29, 5.29, 4.931], "r²SCAN bulk modulus, GPa": 298, "supercell": "108 sites, at least 11.67 Å from their images", "formation energy, eV per atom": {"r²SCAN": -1.03, "PBEsol": -1.06, "RPBE": -0.78, "optB86b-vdW": -1.03}, "r²SCAN mean Bader charges, e": {"Ta": 0.93, "N": -1.86}, "r²SCAN chemical potentials, in eV from the pure elements'": {"Ta-rich": {"Ta": 0.0, "N": -3.09}, "N-rich": {"Ta": -1.54, "N": 0.0}}}, "values": {"migration barrier, eV": {"r²SCAN": 3.72, "PBEsol": 3.7, "RPBE": 3.49, "optB86b-vdW": 3.58}, "vacancy's formation energy, eV": {"against pure Ta": {"r²SCAN": 2.55, "PBEsol": 2.77, "RPBE": 2.24, "optB86b-vdW": 2.67}, "Ta-rich": {"r²SCAN": 2.55, "PBEsol": 2.77, "RPBE": 2.24, "optB86b-vdW": 2.67}, "N-rich": {"r²SCAN": 1.0, "PBEsol": 1.18, "RPBE": 1.06, "optB86b-vdW": 1.12}}, "activation energy with equilibrium vacancies, eV": {"Ta-rich": {"r²SCAN": 6.24, "PBEsol": 6.44, "RPBE": 5.7, "optB86b-vdW": 6.22}, "N-rich": {"r²SCAN": 4.69, "PBEsol": 4.85, "RPBE": 4.53, "optB86b-vdW": 4.67}}, "binding energy of the lowest pair, eV": {"r²SCAN": 0.03, "PBEsol": 0.03, "RPBE": 0.03, "optB86b-vdW": 0.03}, "activation energy at a fixed concentration of vacancies, eV": {"r²SCAN": 3.69, "PBEsol": 3.67, "RPBE": 3.47, "optB86b-vdW": 3.55}, "r²SCAN binding energy of a pair 5.26 Å apart, partly with the quicker settings, eV": 0.0, "the path's highest hop that moves the guest": {"in which": "the guest moves 3.12 Å", "its top over the lowest pair, eV": {"r²SCAN": 3.72, "PBEsol": 3.58, "RPBE": 3.48, "optB86b-vdW": 3.49}}, "directions": "That barrier is for travel within the (0 0 1) plane or any equivalent. A vacancy that goes further than 5.5 Å from the guest wasn't tried, and might open more directions at that barrier.", "migration barrier in all three dimensions (an upper bound), eV": {"r²SCAN": 4.4, "PBEsol": 4.37, "RPBE": 4.2, "optB86b-vdW": 4.24}, "agreement": "r²SCAN, PBEsol, RPBE and optB86b-vdW put the migration barrier from 3.49 to 3.72 eV, a spread of 6% of r²SCAN's value."}, "rates": {"about": "Each is log₁₀ of a rate in s⁻¹, as ν exp(−E/kT) with that functional's energy. ν is 3.1 THz, the frequency in a sine-shaped well of the limiting hop's r²SCAN height, length and mass. That leaves out the entropy and the number of equivalent hops, which can add two or more decades, and an error of 0.1 eV is 0.75 decades at 400 °C.", "one pair's passages over the highest saddle": {"100 °C": {"r²SCAN": -37.7, "PBEsol": -37.5, "RPBE": -34.7, "optB86b-vdW": -35.9}, "400 °C": {"r²SCAN": -15.3, "PBEsol": -15.2, "RPBE": -13.7, "optB86b-vdW": -14.3}, "800 °C": {"r²SCAN": -5.0, "PBEsol": -4.9, "RPBE": -3.9, "optB86b-vdW": -4.3}}}, "the lowest form, in r²SCAN": {"form": "The guest is on a site of Ta, 0.02 Å from its centre. Empty site: Ta (5.3 Å from the guest).", "guest's nearest atoms' distances, Å": {"N": [2.19, 2.19, 2.22]}, "guest's Bader charge, e": 1.43, "guest's Bader volume, Å³": 13.2, "guest's moment, μB": 0.0, "relaxation volume, Å³": -1.7, "atoms around the guest (x y z from it, Å)": "N -0.89 1.55 -1.27; N -0.89 -1.55 -1.27; N 1.84 0.00 1.25; Ta -1.74 0.00 2.45; Ta 0.92 -1.53 2.43; Ta 0.92 1.53 2.43; Ta -2.67 1.51 0.00; Ta -2.67 -1.51 0.00; Ta -1.80 0.00 -2.49; Ta 0.01 -3.07 -0.03; Ta 0.01 3.07 -0.03; Ta 0.88 1.54 -2.53; Ta 0.88 -1.54 -2.53; Ta 2.69 -1.54 0.03; Ta 2.69 1.54 0.03"}, "the highest saddle, in r²SCAN": {"on a hop in which": "the guest moves 3.12 Å", "guest's nearest atoms' distances, Å": {"N": [2.6, 2.6, 2.86, 2.86, 2.86, 2.86], "Ta": [2.72, 2.72, 2.72, 2.73, 3.38, 3.38, 3.38, 3.38]}, "guest's Bader charge, e": 1.13, "guest's Bader volume, Å³": 15.7, "guest's moment, μB": 0.0, "relaxation volume, Å³": -2.7, "atoms around the guest (x y z from it, Å)": "N -2.60 0.00 -0.03; N 2.60 0.00 0.03; Ta -1.84 1.58 -1.24; Ta 1.84 1.58 1.24; Ta -1.84 -1.58 -1.24; Ta 1.84 -1.58 1.24; N 0.01 1.52 -2.42; N -0.01 1.52 2.42; N 0.01 -1.52 -2.42; N -0.01 -1.52 2.42; Ta 0.85 3.03 -1.22; Ta -0.85 3.03 1.22; Ta 0.85 -3.03 -1.22; Ta -0.85 -3.03 1.22"}, "path": {"about": "Energies here are r²SCAN's with the quicker settings, over form A, which is the lowest with the final ones. These hops can be repeated without end, and each round advances the guest by 2.65 Å along [0 1 0] on average.", "forms": {"A": {"energy, eV": 0.0, "form": "The guest is on a site of Ta, 0.02 Å from its centre. Empty site: Ta (5.3 Å from the guest)."}, "B": {"energy, eV": 0.03, "form": "The guest is on a site of Ta, 0.03 Å from its centre. Empty site: Ta (5.2 Å from the guest)."}, "C": {"energy, eV": 0.13, "form": "The guest is on a site of Ta, 0.05 Å from its centre. Empty site: Ta (3.0 Å from the guest)."}, "D": {"energy, eV": 0.17, "form": "The guest is on a site of Ta, 0.06 Å from its centre. Empty site: Ta (3.1 Å from the guest)."}, "E": {"energy, eV": 0.05, "form": "The guest is on a site of Ta, 0.09 Å from its centre. Empty site: Ta (3.0 Å from the guest)."}, "F": {"energy, eV": 0.04, "form": "The guest is on a site of Ta, 0.01 Å from its centre. Empty site: Ta (5.3 Å from the guest)."}, "G": {"energy, eV": 0.06, "form": "The guest is on a site of Ta, 0.02 Å from its centre. Empty site: Ta (5.3 Å from the guest)."}, "H": {"energy, eV": 0.05, "form": "The guest is on a site of Ta, 0.02 Å from its centre. Empty site: Ta (5.3 Å from the guest)."}, "I": {"energy, eV": 0.08, "form": "The guest is on a site of Ta, 0.05 Å from its centre. Empty site: Ta (3.0 Å from the guest)."}, "J": {"energy, eV": 0.05, "form": "The guest is on a site of Ta, 0.1 Å from its centre. Empty site: Ta (2.9 Å from the guest)."}}, "hops": [{"from": "A", "to": "B", "in which": "an atom of Ta moves 2.83 Å", "top, eV": 3.19}, {"from": "B", "to": "C", "in which": "an atom of Ta moves 2.82 Å", "top, eV": 3.3}, {"from": "C", "to": "D", "in which": "an atom of Ta moves 2.89 Å", "top, eV": 3.57}, {"from": "D", "to": "D", "in which": "the guest moves 3.12 Å", "top, eV": 3.67}, {"from": "D", "to": "C", "in which": "an atom of Ta moves 2.89 Å", "top, eV": 3.57}, {"from": "C", "to": "E", "in which": "the guest moves 2.93 Å", "top, eV": 3.35}, {"from": "E", "to": "F", "in which": "an atom of Ta moves 2.83 Å", "top, eV": 3.16}, {"from": "F", "to": "G", "in which": "an atom of Ta moves 2.99 Å", "top, eV": 3.68}, {"from": "G", "to": "H", "in which": "an atom of Ta moves 2.84 Å", "top, eV": 3.24}, {"from": "H", "to": "I", "in which": "an atom of Ta moves 2.97 Å", "top, eV": 3.62}, {"from": "I", "to": "J", "in which": "an atom of Ta moves 2.84 Å", "top, eV": 3.19}, {"from": "J", "to": "J", "in which": "the guest moves 2.81 Å", "top, eV": 2.95}, {"from": "J", "to": "I", "in which": "an atom of Ta moves 2.84 Å", "top, eV": 3.19}, {"from": "I", "to": "H", "in which": "an atom of Ta moves 2.97 Å", "top, eV": 3.62}, {"from": "H", "to": "G", "in which": "an atom of Ta moves 2.84 Å", "top, eV": 3.24}, {"from": "G", "to": "F", "in which": "an atom of Ta moves 2.99 Å", "top, eV": 3.68}, {"from": "F", "to": "E", "in which": "an atom of Ta moves 2.83 Å", "top, eV": 3.16}, {"from": "E", "to": "C", "in which": "the guest moves 2.93 Å", "top, eV": 3.35}, {"from": "C", "to": "B", "in which": "an atom of Ta moves 2.82 Å", "top, eV": 3.3}, {"from": "B", "to": "A", "in which": "an atom of Ta moves 2.83 Å", "top, eV": 3.19}]}, "run_times": ["r²SCAN relaxation of the perfect supercell, in our DFT code (108 atoms): 62 s on 16 vCPUs (AMD EPYC).", "r²SCAN single points at the full cutoff, on the fine mesh with a search for lower electronic states, and on the coarse mesh, in our DFT code, 2 runs (107 to 108 atoms): 356 to 373 s each on 32 vCPUs (AMD EPYC).", "single points in PBEsol, RPBE, optB86b-vdW, in our DFT code, 2 runs (107 to 108 atoms): 112 to 140 s each on 8 vCPUs (AMD EPYC).", "relaxations of a reference crystal or molecule in each functional, in our DFT code, 8 runs (1 to 9 atoms): 5 to 60 s each on 8 vCPUs (AMD EPYC).", "a search for forms and paths with the learned potential PET-OMat-S 1.0, which only proposes structures (107 atoms): 850 s on 8 vCPUs (AMD EPYC).", "a stretch of the search for the lowest path, which is many r²SCAN relaxations and elastic bands, in our DFT code (107 atoms): 378 s on one H100.", "r²SCAN single points at the full cutoff, on the fine mesh with a search for lower electronic states, and on the coarse mesh, in our DFT code, 9 runs (107 to 108 atoms): 35 to 51 s each on one H100.", "single points in PBEsol, RPBE, optB86b-vdW, in our DFT code, 2 runs (107 to 108 atoms): 13 to 53 s each on one H100.", "a search for single sites' forms with the learned potential PET-OMat-S 1.0, which only proposes structures, 2 runs (107 to 108 atoms): 81 to 506 s each on 4 vCPUs (AMD EPYC).", "r²SCAN relaxations of one site, in our DFT code, 2 runs (107 to 108 atoms): 99 to 264 s each on 8 vCPUs (AMD EPYC)."]}